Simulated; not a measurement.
{"formula": "PrInO3", "space_group": "Pnma", "property": "point defect", "of": {"defect": "F on O's site", "site": ["O", "4c", 0.4526, 0.25, 0.6182]}, "method": {"name": "HSE06 supercell at one k-point, with the atoms held where r²SCAN left them after a search in PBEsol, and corrected for its size", "program": "VASP 6.6.1, with our DFT code for the band gap and the permittivities, and pydefect 0.10.1 for the correction", "known_error": "Twenty donors' levels were 0.13 eV from measured ones on average, but the eight deeper than 0.1 eV were 0.3 off and the worst 1.2."}, "notes": ["Charges from +1 to −1 were calculated, in a supercell of 80 atoms whose images lie 11.4 Å apart. There, at one mean-value k-point, away from Γ, VASP relaxed twelve defect structures with PBEsol, and then, with r²SCAN, the best at each charge that the defect held. A relaxation stops, often at its first step in the second functional, once it is predicted to gain under 4 meV more in the first or 8 meV in the second, and that gain is counted. One that runs out of steps may have up to 50 meV left. The size correction (after Kumagai and Oba) uses a static permittivity of 18 to 22 by axis. Of two sites it is on the one that is lowest at a charge of +1, by 0.04 eV in PBEsol. Its other charges were started only there, and on another site its levels may differ.", "Only the nearest neighbours are listed, so longer bonds may be left out.", "The remaining notes are on the crystal's structure and ground state.", "Pr is calculated as trivalent, with its 4f electrons held in the core, so their moment and levels are left out. Its PAW file is pslibrary's, regenerated with an added f projector that was set by agreement with VASP.", "Pr's filled 4f level can really lie above the anions' bands, and narrow the gap greatly.", "The gap in r²SCAN is usually too narrow, unless a real 4f level lies inside it."], "caution": "Some of these results are doubtful; see the notes after them.", "structure": {"cell": {"a": 5.958, "b": 8.205, "c": 5.676}, "sites": [["Pr", "4c", 0.0606, 0.25, 0.4812], ["In", "4a", 0, 0, 0], ["O", "4c", 0.4526, 0.25, 0.6182], ["O", "8d", 0.1971, 0.5618, 0.6945]], "relaxed_in": "r²SCAN", "starting_structure": "a calculated one from the Materials Project"}, "values": {"host_band_gap_eV": 4.21, "stable_charges": [1, 0], "transition_levels": [{"charges": "+1/0", "above_valence_band_eV": 4.19, "below_conduction_band_eV": 0.01, "kind": "shallow donor"}]}, "ground_state": {"method": "r²SCAN", "program": "our DFT code", "energy_above_hull_meV_per_atom": 0, "magnetic_order_without_4f_moments": "none"}, "notes_on_the_results": {"notes": ["VASP then ran HSE06 on three of the defect's structures and on the perfect cell, with the atoms held. Those are the states that were stable in r²SCAN or might become so, and the hybrid hasn't tested any other charge. The valence-band top is the perfect cell's highest level, moved by r²SCAN's step from its k-point to the true top, and the gap of 4.2 eV is HSE06's by our DFT code. The 4f electrons of Pr are held in the core, so any band edge, level or trapping that they would bring is left out.", "As the Fermi level rises through the gap, the defect's charge goes from +1 to 0. (+1/0) is shallow: no deeper state of its electron was found, and a hydrogen-like model with a calculated band mass of 0.41 free-electron masses binds it by roughly 0.014 eV. No negative state was found to be stable in the gap (though the crossing (+1/−1) lies only 0.09 eV inside the conduction band).", "Counting from the valence-band top, the study from r²SCAN's energies, in the same gap, has (+1/0) shallow, about 0.014 eV from the conduction-band bottom by a hydrogen-like model.", "At a charge of +1, it has 2 In at 2.32 Å and 2 Pr at 2.45 to 2.55 Å, where O had 2 In at 2.18 Å and 2 Pr at 2.36 to 2.46 Å.", "In HSE06 some of the charge is in a band at a charge of 0, so that state is left out.", "At a charge of −1 the extra electrons spread widely from each of the search's usual starting structures that settled in PBEsol, whose conduction band lies too low. So four distorted starting structures were relaxed again at a k-point where that band lies 0.60 eV higher. The lowest structure that kept those electrons localised was relaxed in r²SCAN at the usual k-point, and kept them there too.", "These further numbers aren't settled. A state at a charge of 0 isn't counted, since some of the charge is in a band. If it is counted, then by HSE06's own states, at +1, 0 and −1, (+1/0) lies 0.14 eV inside the conduction band. The energy of so spread an electron depends on the cell. At its one k-point, the perfect crystal's lowest empty level lies 0.54 eV above the conduction-band bottom, and the electron gains up to 0.12 eV by exchange with itself.", "A shallow level's depth isn't the hybrid's own, since the model takes its mass and permittivity from the study in r²SCAN. HSE06 often makes so wide a gap too narrow, by a few tenths of an eV or, in the widest, by over 2 eV, so levels may lie further from one edge or both than is given, and one just inside the true gap may be missed.", "The remaining notes are on the crystal's structure and ground state.", "Learned potentials relaxed some other structures of this formula and put them higher, and DFT didn't calculate them, so one may still be lower."]}, "run_times": {"this_property": ["Our DFT code, r²SCAN single point (20 atoms, 36 k-points): 7 s on 4 vCPUs (AMD EPYC 9R45).", "Our DFT code, HSE06 single point with band energies (20 atoms, 24 k-points, bands at 2 k-points): 57 s on 16 vCPUs (AMD EPYC).", "Our DFT code, r²SCAN single point with band energies (20 atoms, 64 k-points, bands at 4 k-points): 18 s on 4 vCPUs (Intel Xeon 6975P-C).", "Our DFT code, r²SCAN DFPT Γ-point phonons, permittivity and Born charges with their ground state (20 atoms, 36 k-points, 144-point k-mesh for the field's response in a reduced basis): 27 min on 4 vCPUs (Intel Xeon 6975P-C).", "pydefect, finite-size charge corrections, 15 runs: 2 to 3 s each on 4 vCPUs, summing to 34 s.", "Its runs, timed or not, include those on the perfect crystal, and the semilocal search for the defect's structures."]}}